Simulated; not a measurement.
{"formula": "PuTiF7", "space_group": "P2_1", "property": "effective masses", "method": {"name": "r²SCAN without spin–orbit coupling or phonons, as the bare bands' conductivity masses, averaged over each edge's carriers at 300 K", "program": "The DFT code and BoltzTraP2 26.3.1"}, "notes": ["A carrier's mass is the harmonic mean over directions.", "The distance to the next band is the least at one k-point, among the states within 0.1 eV of the edge.", "A density-of-states mass is that of one band with both spins which would hold as many carriers.", "The moments are held in their order, which a real crystal may have lost at 300 K. Another order, even of nearly the same energy, can halve or double a heavy mass.", "Values are capped at 50 mₑ. A heavier mass is only rough, and the interpolation's noise can make it far too light.", "In reality an actinide's 5f bands are much changed by spin–orbit coupling and by correlation, which are left out, so the figures for any edge that is made of them are only a rough guide.", "The remaining notes are on the crystal's structure and ground state.", "A partly filled 5f shell has several states in r²SCAN, and a calculation can end in one that is up to 0.1 eV per atom above the lowest, with another gap and another ranking of the magnetic orders.", "r²SCAN puts the filled 5f levels of plutonium too high and the empty ones too low, so the real gap may be much wider than r²SCAN's, as it was by 1.5 to 2 eV in our tests of three dioxides.", "The ground state's two gaps alone don't show whether spin–orbit coupling has inverted the bands.", "With spin–orbit coupling a gap in r²SCAN is usually too narrow, unless the bands are inverted, so it needn't be nearer the real one than the gap without.", "r²SCAN can choose the wrong magnetic order, or give one to a crystal that really has none."], "caution": "Some of these results are doubtful; see the notes after them.", "structure": {"cell": {"a": 6.058, "b": 5.57, "c": 8.24, "beta": 101.08}, "sites": [["Pu", "2a", 0.1747, 0, 0.1824], ["Ti", "2a", 0.2973, 0.0139, 0.7146], ["F", "2a", 0.0831, 0.6584, 0.0275], ["F", "2a", 0.0548, 0.809, 0.7139], ["F", "2a", 0.1099, 0.2822, 0.7147], ["F", "2a", 0.2471, 1.0062, 0.4859], ["F", "2a", 0.3551, 0.028, 0.9492], ["F", "2a", 0.463, 0.7296, 0.2877], ["F", "2a", 0.4928, 0.2605, 0.2667]], "relaxed_in": "r²SCAN", "starting_structure": "a guess, made by putting other elements into another crystal's structure, and relaxing or resizing it with learned potentials"}, "values": {"electron_mass_mₑ": 5.1, "electron_masses_by_direction_mₑ": {"along a": 3.2, "along b": 4.5, "normal to the ab plane": 21}, "electron_density_of_states_mass_mₑ": 3.7, "effective_density_of_conduction_states_at_300_K_per_cm3": 1.8e+20, "conduction_bottom_at": "Γ", "distance_to_the_next_conduction_band_of_its_spin_eV": 0.0, "distance_to_the_conduction_bottom_of_the_other_spin_eV": 0.22, "hole_mass_mₑ": "over 50", "hole_masses_by_direction_mₑ": {"along b": "over 50", "along a": "over 50", "normal to the ab plane": "over 50"}, "hole_density_of_states_mass_mₑ": 28, "effective_density_of_valence_states_at_300_K_per_cm3": 3.7e+21, "valence_top_at": "Γ", "distance_to_the_next_valence_band_of_its_spin_eV": 0.0, "distance_to_the_valence_top_of_the_other_spin_eV": "over 3"}, "ground_state": {"method": "r²SCAN", "program": "dft", "energy_above_hull_meV_per_atom": 0, "magnetic_order": "ferromagnetic", "kind_of_order_is_decided_in_this_method": false}, "notes_on_the_results": {"notes": ["Spin–orbit coupling, which is left out, takes much of r²SCAN's gap, so the real masses may be far from these, and even several times lighter.", "Holes, whose edge lies at Γ: 100 mₑ along b, 100 along a and 900 normal to the ab plane, with a harmonic mean of 140. Their density-of-states mass, that of one band with both spins which would hold as many carriers as all their valleys do, is 28.0 mₑ. At the edge's own wavevector, the next band of its spin lies 0.01 eV lower. Among the states within 0.1 eV of the edge, that vertical distance falls to zero. The other spin's edge lies about 4.58 eV lower.", "The gap of these bands, 0.47 eV, is well under HSE06's, 2.24, so their edges may be other states than the real ones, or have other shapes.", "The remaining notes are on the crystal's structure and ground state.", "The ground state's moments on plutonium are the spins alone, without the orbital moments that spin–orbit coupling brings. The real moments on plutonium, and their order, may be quite different, or they may vanish.", "The magnetic order is undecided, since the lowest states are too close to rank with confidence."], "on_the_method": {"known_error": "We have no test on magnets or on bands as narrow as its electrons' and holes', whose masses depend strongly on the functional, and whose real carriers often hop as small polarons."}}, "run_times": {"this_property": ["r²SCAN single point with band energies, 5 runs (18 atoms, 144 k-points, spin-polarised): from 4.0 min (bands at 1 k-point) to 6.8 min (bands at 320 k-points) on 16 vCPUs (Intel Xeon), summing to 27 min.", "BoltzTraP2, band interpolation and Boltzmann transport (18 atoms, 16 bands, 230 irreducible k-points): 5 s on 4 vCPUs (AMD EPYC).", "Together these used 7.1 vCPU-hours."]}}